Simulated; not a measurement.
{"material": "amorphous Si₇₈B₂₂ oxynitride with 70% N", "nominal_atomic_percent": {"B": 9.17, "N": 40.83, "O": 17.5, "Si": 32.5}, "how_its_cells_were_made": "The learned potential PET-MAD-S 1.6 cooled 6 melts of about 101 atoms (starting temperature 3900 to 4300 K) at 110 to 120 K/ps, with its pressure corrected to DFT's, to 45% of their starting temperature, and then to 300 K in a few ps. VASP, in r²SCAN+rVV10 without spin, then relaxed each glass's atoms and volume at 0 K. Springs kept the hot anions from pairing. So fast a quench leaves more disorder than a real glass has, and the composition may really crystallise or unmix.", "cell": "Number 4 of 6. One cell's values scatter about the glass's.", "atoms_in_the_cell": {"B": 9, "N": 41, "O": 16, "Si": 32}, "structure": {"method": "A learned potential's quench, last relaxed in r²SCAN+rVV10 by our DFT code.", "cubic_cell_side_angstrom": 10.165, "positions_angstrom": {"B": [[0.33, 5.77, 5.66], [8.78, 0.11, 4.34], [0.01, 1.64, 0.75], [9.49, 8.55, 2.79], [9.65, 7.79, 4.99], [6.51, 9.29, 6.49], [5.87, 9.64, 8.9], [6.04, 3.44, 2.23], [7.29, 3.1, 4.48]], "N": [[6.3, 2.28, 1.42], [3.93, 0.89, 1.04], [9.72, 6.36, 4.58], [6.6, 7.01, 0.86], [5.55, 6.84, 3.29], [8.68, 3.52, 4.4], [3.12, 0.54, 5.73], [5.82, 4.09, 7.43], [4.14, 6.08, 9.81], [6.31, 9.08, 5.04], [7.86, 8.96, 6.97], [8.98, 8.81, 4.13], [1.06, 1.92, 9.86], [0.46, 4.38, 2.69], [0.53, 1.46, 2.1], [2.6, 4.41, 8.23], [3.86, 8.05, 4.6], [1.0, 2.47, 4.77], [9.24, 0.79, 5.52], [10.08, 4.35, 9.45], [8.61, 3.4, 6.96], [2.95, 2.64, 3.32], [9.51, 7.64, 8.96], [1.08, 9.43, 0.36], [5.44, 9.56, 7.44], [9.86, 0.24, 8.23], [2.37, 4.31, 0.79], [10.0, 5.74, 7.02], [4.47, 3.27, 9.64], [2.8, 6.06, 2.73], [3.39, 3.27, 6.15], [4.81, 0.57, 3.68], [0.13, 8.26, 6.27], [8.75, 1.23, 0.48], [7.84, 0.78, 3.38], [5.43, 4.62, 1.65], [7.37, 9.23, 9.43], [6.41, 9.68, 1.79], [6.58, 6.79, 8.37], [2.51, 10.17, 3.13], [8.93, 8.36, 1.49]], "O": [[0.78, 6.6, 0.93], [0.72, 3.23, 7.01], [4.54, 1.73, 7.71], [2.62, 0.06, 8.31], [6.24, 6.45, 5.77], [5.72, 0.66, 9.63], [4.19, 6.25, 7.21], [1.59, 5.26, 5.5], [7.36, 1.57, 8.13], [6.38, 3.5, 3.54], [3.95, 8.36, 1.8], [1.92, 7.13, 8.25], [0.68, 8.62, 2.75], [6.76, 2.37, 5.55], [4.98, 8.66, 9.72], [7.95, 5.51, 2.64]], "Si": [[1.26, 9.99, 2.05], [4.73, 9.52, 1.05], [4.07, 4.58, 0.56], [8.37, 0.66, 9.03], [5.54, 7.56, 4.79], [1.23, 0.37, 9.15], [1.4, 3.66, 9.69], [0.38, 7.2, 7.66], [6.43, 5.93, 2.2], [3.12, 6.06, 8.43], [9.73, 4.25, 7.87], [3.88, 0.35, 7.25], [1.17, 2.81, 3.09], [9.21, 4.96, 3.54], [7.52, 1.11, 1.73], [0.1, 7.94, 0.38], [2.04, 4.12, 6.58], [3.6, 1.24, 2.67], [3.84, 7.22, 3.02], [5.07, 1.92, 0.22], [7.05, 2.86, 7.09], [3.52, 9.69, 4.41], [7.91, 7.94, 8.35], [5.54, 7.0, 9.72], [4.23, 3.33, 7.82], [6.33, 10.1, 3.67], [2.7, 2.16, 5.05], [5.79, 5.8, 7.17], [9.42, 9.71, 6.7], [1.59, 5.46, 1.84], [7.37, 8.51, 0.95], [9.63, 2.58, 5.64]]}}, "density": {"method": "The volume that VASP's r²SCAN+rVV10 gave after the learned potential's quench.", "known_error": "It was 4% from the measured density (root mean square) in 45 oxide glasses and dense films.", "g_per_cm3": 2.89}, "thermal_conductivity": {"method": "Calculated by the harmonic theory of Allen and Feldman, in r²SCAN+rVV10 without spin, by our plane-wave PAW DFT code. That relaxed the cell's atoms again at its volume, to 0.003 eV/Å, and found its force constants by perturbation theory, at 500 eV and Γ. They were interpolated to 4×4×4 wavevectors, with the long-ranged forces of the Born charges. A mode's diffusivity sums its couplings to the others by the heat flux, and we gave that sum's delta function a Gaussian's standard deviation of 2 meV, which is four spacings of the lower half of the modes. The modes have Bose–Einstein statistics, and the structure is frozen at every temperature. Anharmonicity, the long free paths of sound waves, any electrons' heat and a film's interfaces are left out.", "known_error": "It usually reads low, and it failed its check on films. For about 55 bulk oxide glasses at room temperature, it gave a median 0.8 of the measured value, and 0.65 to 1.1 for eight in ten. About a quarter of those were measured as diffusivities, which we multiplied by our own heat capacities. For 19 oxide and nitride films the median was 0.8 too, but that range was 0.5 to 1.6, and it predicted the changes between one laboratory's films no better than assuming none. In–Zn and In–Ga–Zn oxides read 0.45 to 0.75, and no oxide of Hf or Zr could be checked. Other temperatures are nearly unchecked, and the cold values can be much lower still, as Si₃N₄'s was at 100 K.", "cautions": ["Some of these results are doubtful; see the notes after them."], "at_300_k_w_per_m_k": 1.24, "along_x_y_and_z_at_300_k_w_per_m_k": [1.22, 1.14, 1.37], "by_temperature_w_per_m_k": {"100 K": 0.439, "150 K": 0.718, "200 K": 0.94, "250 K": 1.11, "300 K": 1.24, "400 K": 1.42, "500 K": 1.54, "600 K": 1.61}, "notes_on_the_results": {"cautions": ["In this cell, halving or doubling the Gaussian changes the value at 100 K by 12%."]}}, "dielectric_response": {"method": "Perturbation theory in r²SCAN+rVV10 by our DFT code, on a shifted 2×2×2 mesh, with the ions' part from the harmonic modes at Γ. One soft mode can dominate that part in a cell.", "known_error": "These weren't themselves checked against measurements. In 356 oxide cells both constants were a median 2% above those of a method in VASP, whose static constant erred by about 25% against measured oxides. That one was 1.6 to 1.8 times too high for five of nine films with much La or Zr, and only 0.4 to 0.6 of the four highest measured constants, those of Nb₂O₅, SrTa₂O₆, LaLuO₃ and a bismuth borate.", "electronic_dielectric_constant": 3.65, "static_dielectric_constant": 7.67, "mean_born_charges_e": {"B": 2.23, "N": -2.3, "O": -1.98, "Si": 3.31}}, "run_times": ["r²SCAN+rVV10 relaxation, perturbation theory with a field and Allen–Feldman sums in our DFT code (98 atoms): 567 s on 16 vCPUs (AMD EPYC)."]}